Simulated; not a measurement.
{"formula": "Sc2Rh3Si", "space_group": "R-3m", "property": "optical response and colour of a metal", "method": {"name": "r²SCAN", "program": "dft", "known_error": "In our tests on 21 metals, its reflectance near 633 nm missed the measured one by 4 percentage points in the median, but by 19 to 28 in copper, TiN and AuAl₂, and in an earlier test by 38 in VN."}, "notes": ["The spectrum is that of independent particles, without local fields or spin–orbit coupling. The free electrons' damping isn't calculated, but taken as 0.1 eV. The transitions between bands are smeared by 0.1 eV, and their lifetimes, which would smooth peaks and dips, are left out.", "A reflectance is a flat surface's at normal incidence, and the colour is that of its mirror reflection in daylight. They and ε are means over polarisations. The film is free-standing and has that mean ε, and the sunlight is AM1.5G. The sphere is far smaller than the wavelength, and a value for a range is a mean over photon energy.", "The lowest plasmon is taken as the first energy at which ε₁ rises through zero with an ε₂ under 2, or under 5 if that zero is sharp. The strongest peak of energy loss can lie far higher. Over 8 eV ε₁ often grazes zero, so the plasmon can be many eV wide, and another zero could have counted. Its energy hasn't been tested against measurement."], "values": {"unscreened_plasma_energy_of_free_electrons_eV": 4.33, "least_unscreened_plasma_energy_over_polarisations_eV": 3.15, "polarisation_of_plasmon_and_onset": "along c", "lowest_plasmon_eV": 11.1, "interband_onset_eV": null, "reflectance_percent": {"450 nm": 57, "550 nm": 61, "633 nm": 61, "650 nm": 61}, "permittivity_at_633_nm": {"ε1": -0.23, "ε2": 29}, "interband_ε2": {"0.5 eV": 49, "0.75 eV": 33, "1 eV": 31, "1.25 eV": 37, "1.5 eV": 35, "2 eV": 29, "3 eV": 13, "5 eV": 8.1}, "plasmonic_quality_−ε1/ε2_at_633_nm": 0.01, "colour_CIELAB": {"L*": 82, "a*": -2, "b*": 3, "C*": 4}, "sunlight_absorbed_by_an_opaque_piece_percent": 38, "daylight_through_a_10_nm_film_percent": 16, "width_of_hyperbolic_range_eV": 0.0, "absorption_of_a_small_sphere_in_water_um2_per_um3": {"400 to 700 nm": 14, "700 to 1350 nm": 3.3}, "mean_interband_ε2_from_800_to_2500_nm": 36}, "structure": {"cell": {"a": 5.397, "c": 11.203}, "sites": [["Sc", "6c", 0, 0, 0.37], ["Rh", "9d", 0.5, 0, 0.5], ["Si", "3a", 0, 0, 0]], "relaxed_in": "r²SCAN", "starting_structure": "a calculated one from the Alexandria database"}, "ground_state": {"method": "r²SCAN", "program": "dft", "energy_above_hull_meV_per_atom": 49, "magnetic_order": "none"}, "notes_on_the_results": {"notes": ["The free electrons' plasma energy is 4.33 eV (3.1 across c and 6.0 along c). The plasmon is given for light polarised along c, where the crystal conducts best. That polarisation's ε₁ first rises through zero at 3.02 eV, but with an ε₂ of 13 that is too damped to count as a plasmon. The lowest zero that is sharp, or has little loss, is the plasmon at 11.10 eV.", "Up to 8 eV, the mean ε₂ of the transitions between bands has a local peak of 38 at 1.3 eV. For light polarised along c, the ε₂ of the transitions between bands is already over 1 at 0.3 eV, the lowest energy that is looked at, so no onset is given. A clear window, in which it stays under 1 just above the plasmon, is looked for only where the plasmon lies under 5 eV.", "At 633 nm, by axis, ε is 2.7 + 35i across c and −6.1 + 17i along c. Depending on the polarisation, it reflects 61% across c and 59% along c, a contrast of 2 points.", "The absorption of a small sphere of it in water has no strong, clear peak between 0.5 and 5 eV, but rises to 67 μm² per μm³ by 5 eV. The sphere's plasmon needs ε₁ near −3.5 and a small ε₂.", "From 0.52 eV to 2.01 eV, ε₁ is negative for one polarisation and positive for another, and that is the widest of several such stretches. But to count as hyperbolic it has to be larger in size than ε₂ in both, and no such range is 0.05 eV wide. Within that stretch it comes nearest at 0.89 eV, where ε is 21 + 27i across c and −33 + 42i along c."]}, "run_times": {"this_property": ["r²SCAN single point with independent-particle optics (6 atoms, 676 k-points, 338-point k-mesh for the optics, 94 bands, k·p interpolation between the k-points): 60 s on 4 vCPUs (Intel Xeon)."]}}